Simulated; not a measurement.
{"formula": "CsRb2Au3Sb2", "space_group": "R-3m", "property": "spin–orbit splittings at the band edges", "method": {"name": "r²SCAN with spin–orbit coupling", "program": "dft", "known_error": "In our tests on 11 semiconductors with no atom heavier than tellurium, r²SCAN's split-off energies were typically 5% under the measured ones (in Carrier and Wei, arXiv:cond-mat/0403409), while its gaps are usually too narrow, and its spin splittings have had only one test against measurement (Sakano et al., arXiv:1205.3005)."}, "notes": ["The bands, and so the gap, were made self-consistent with spin–orbit coupling, with no atom moved.", "The crystal has an inversion, which with time reversal keeps every level twofold, so no band's spins are split.", "Coordinates of k are in the reciprocal axes of the conventional cell.", "The remaining notes are on the crystal's structure and ground state.", "The gap in r²SCAN+rVV10 is typically 20 to 30% too narrow, by our tests."], "structure": {"cell": {"a": 6.475, "c": 21.87}, "sites": [["Cs", "3a", 0, 0, 0], ["Rb", "6c", 0, 0, 0.4196], ["Au", "9d", 0.5, 0, 0.5], ["Sb", "6c", 0, 0, 0.2534]], "relaxed_in": "r²SCAN+rVV10", "starting_structure": "a calculated one from the Open Quantum Materials Database"}, "values": {"r²SCAN_gap_without_the_coupling_eV": 1.28, "r²SCAN_gap_with_the_coupling_eV": 1.19, "valence_top_at": "near k = (0.13, 0.44, 1)", "conduction_bottom_at": "zone-boundary point k = (0, 0, 1.5)", "valence_spin_splitting_meV": 0, "valence_spin_splitting_coefficient_α_eV_Å": 0, "conduction_spin_splitting_meV": 0, "conduction_spin_splitting_coefficient_α_eV_Å": 0}, "ground_state": {"method": "r²SCAN+rVV10", "program": "dft", "energy_above_hull_meV_per_atom": 0, "magnetic_order": "none"}, "notes_on_the_results": {"notes": ["Without the coupling, neither edge is a threefold level that lies clear of the other bands, so no split-off energy is given."]}, "run_times": {"this_property": ["r²SCAN single point, 2 runs (8 atoms): 9 s (50 k-points) and 14 s (196 k-points) on 4 vCPUs (AMD EPYC).", "r²SCAN single point with band energies, 2 runs (8 atoms, 50 k-points): 10 s (bands at 29 k-points) and 10 s (bands at 10 k-points) on 4 vCPUs (AMD EPYC).", "r²SCAN+SOC single point with band energies (8 atoms, 50 k-points, with a search for the band edges over many further k-points): 10 s on 16 vCPUs (AMD EPYC).", "Together these used 5.5 vCPU-minutes."]}}